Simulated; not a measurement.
{"formula": "BaLa2ScO5", "space_group": "Immm", "property": "orbital make-up of the electronic states", "method": {"name": "r²SCAN, with Löwdin's projections of the states", "program": "our DFT code", "known_error": "In our tests on 61 crystals, our DFT code and VASP agreed within 0.05 eV on a centre and 1 point on a share nine times in ten, but another choice of orbitals often changes a share by 10 to 60% of itself, and typically moves a centre by 0.1 eV, or by 0.3 for an early metal's d and 0.7 for a metal's p."}, "notes": ["Our DFT code projects the states on free atoms' orbitals, made orthogonal by Löwdin's method, and our own script averages over energy, so counts and shares are approximate.", "A shell's centre is the mean energy of the middle 80% of its filled states, over all its element's atoms, and its marks are the means around their 10% and 90% points. Its count includes its share of the bonds, so a formally empty shell has one too.", "What a shell has below the lowest energy that is counted, as in the 2s bands of N, O and F, is left out, so its count can be short.", "Energies are from the Fermi level, and states are counted down to −12 eV, or −17 for Ba 5p. A shell may have gaps between its marks, so its centre is a mean and needn't be a level. Weight in a distant band can pull a mark far out, and the centre too.", "Densities of states are of both spins, and are converged to about 5%, except beside narrow peaks and in dips. Those at the Fermi level are averaged over about 0.1 eV, so beside a steep edge they take in its tail.", "The rest of the states lies in shells that aren't named, such as most elements' outer s, or in no orbital, as between the atoms. Most metals' empty p shells aren't projected on, so their neighbours' counts and shares take in part of that weight.", "The empty d shell of Ba is projected on for the shares, and not for the counts.", "The d shells of Ba, La and Sc are wide enough to take in part of the neighbours' states, so their weight in the filled states and at the Fermi level can be too high.", "The f shell of La is empty in the free atom, so its count is mixed in from other states, and its weight in the filled states and at the Fermi level depends much on the projection.", "These states are calculated without spin–orbit coupling, which would split Ba 5p.", "The remaining notes are on the crystal's structure and ground state.", "Without a U, r²SCAN can turn an insulating oxide or halide with moments into a metal.", "r²SCAN can give a metal moments that are too large, or that the real one lacks, and can choose the wrong order."], "caution": "The crystal's structure or ground state is in some doubt; see the notes after the results.", "structure": {"cell": {"a": 4.046, "b": 6.094, "c": 11.81}, "sites": [["Ba", "2a", 0, 0, 0], ["La", "4j", 0.5, 0, 0.2842], ["Sc", "2c", 0.5, 0.5, 0], ["O", "2d", 0.5, 0, 0.5], ["O", "8l", 0, 0.2325, 0.3634]], "relaxed_in": "r²SCAN", "starting_structure": "a calculated one from the Alexandria database"}, "values": {"filled_shells": {"Ba 5p": {"electrons_per_atom": 5.9, "centre_eV": -14.55, "lower_mark_eV": -14.7, "upper_mark_eV": -14.4}, "La 5d": {"electrons_per_atom": 1.4, "centre_eV": -4.88, "lower_mark_eV": -6.2, "upper_mark_eV": -0.6}, "La 4f": {"electrons_per_atom": 0.2, "centre_eV": -4.23, "lower_mark_eV": -5.8, "upper_mark_eV": -0.3}, "Sc 3d": {"electrons_per_atom": 1.2, "centre_eV": -5.65, "lower_mark_eV": -6.5, "upper_mark_eV": -4.6}, "O 2p": {"electrons_per_atom": 4.9, "centre_eV": -5.04, "lower_mark_eV": -6.2, "upper_mark_eV": -4.1}}, "states_at_the_fermi_level_per_eV_per_atom": 0.16, "mean_states_per_eV_per_atom_in_ranges_from_the_fermi_level": {"−1.5 to 0 eV": 0.074, "−0.3 to 0 eV": 0.19, "0 to 0.3 eV": 0.12, "0 to 1.5 eV": 0.33}, "shares_at_the_fermi_level_percent": {"La 5d": 40, "Ba 5d": 31, "O 2p": 10, "La 4f": 8, "Sc 3d": 3, "the rest": 8}, "states_at_the_fermi_level_per_eV_per_atom_of_its_element": {"Ba 5d": 0.43, "La 5d": 0.28, "La 4f": 0.057, "Sc 3d": 0.049, "O 2p": 0.029}}, "ground_state": {"method": "r²SCAN", "program": "our DFT code", "energy_above_hull_meV_per_atom": 58, "magnetic_order": "ferromagnetic", "kind_of_order_is_decided_in_this_method": false}, "notes_on_the_results": {"notes": ["Within 1.5 eV of the Fermi level the density of states, per eV and atom and averaged over about 0.1 eV, is highest (0.72) at the upper end of that range. Unaveraged, it is under 0.002, as in a gap or a very light band, from about −3.72 to −1.07 eV.", "The remaining notes are on the crystal's structure and ground state.", "The magnetic order is undecided, since no order with opposed spins was tried."]}, "run_times": {"this_property": ["Our DFT code, r²SCAN single point with density of states, 2 runs (9 atoms, 9×9×9 k-mesh, 17×17×17 k-mesh for the density of states, spin-polarised): 82 s to 2.0 min each on 16 vCPUs.", "Of these, the runs added for the analysis of the shells (methods run: r²SCAN) used 22 vCPU-minutes.", "Of these, the runs added for the analysis of the Fermi level (methods run: r²SCAN) used 32 vCPU-minutes.", "A calculation may also rest on runs that weren't added for it."]}}